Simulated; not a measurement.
{"series": "The cleavage of bcc Fe", "what_changes": "the plane", "about": "These values are gathered from the members' own records, and the series may have further members that aren't given here. A pair of members is compared in the methods that have both. The methods disagree on it if two put it in opposite orders, each by more than any stated margin, and it's otherwise too close to tell if one is within that margin. Signs are counted likewise. A percentage is null where the mean size is within the margin. Agreement between methods doesn't show that they're right.", "quantities": [{"quantity": "the lowest relaxed work of separation, in J/m²", "methods_and_checks": ["The work of separation is the energy to part the crystal at a cut, per unit area, and so is the sum of the two new faces' energies. The rigid one moves the two sides apart with no atom relaxed, and the traction is its slope with the opening. PBEsol relaxed a member in VASP 6.6.1 (a patched build), and any other functional is a single point on its structures, strained to its own lattice but for HSE06 and r²SCAN+rVV10. The main method missed its check against published measurements, most of them taken from abstracts or at second hand: Griffith's toughness was off by 64% (1.3 MPa√m) at the median of 12 measured planes of metallic crystals, and too low in 9, as plastic flow adds to the real one, and the order was right in 60% of the pairs whose measurements differ by over 30%. The plane of lowest toughness was one that is seen to cleave most readily in 36 of 47 crystals."], "members": [{"member": "(1 1 0)", "PBEsol": 5.88, "r2SCAN": 5.08, "RPBE": 4.41, "r2SCAN+rVV10": 5.71}, {"member": "(1 0 0)", "PBEsol": 6.19, "r2SCAN": 4.76, "RPBE": 4.39, "r2SCAN+rVV10": 5.4}], "agreement": {"margin": 0.03, "all methods": {"on_each_member's_sign": {"agree": 2, "disagree": 0}, "on_each_pair's_order": {"agree": 0, "disagree": 1}}, "r2SCAN against PBEsol": {"on_each_member's_sign": {"agree": 2, "disagree": 0}, "on_each_pair's_order": {"agree": 0, "disagree": 1}, "mean_difference": -1.12, "mean_absolute_difference_as_percent_of_the_mean_size": 18.5, "mean_absolute_difference_in_changes_between_members_as_percent_of_their_mean_size": 203.2}, "RPBE against PBEsol": {"on_each_member's_sign": {"agree": 2, "disagree": 0}, "on_each_pair's_order": {"agree": 0, "disagree": 0, "too_close_to_tell": 1}, "mean_difference": -1.64, "mean_absolute_difference_as_percent_of_the_mean_size": 27.1, "mean_absolute_difference_in_changes_between_members_as_percent_of_their_mean_size": 106.5}, "r2SCAN+rVV10 against PBEsol": {"on_each_member's_sign": {"agree": 2, "disagree": 0}, "on_each_pair's_order": {"agree": 0, "disagree": 1}, "mean_difference": -0.48, "mean_absolute_difference_as_percent_of_the_mean_size": 8.0, "mean_absolute_difference_in_changes_between_members_as_percent_of_their_mean_size": 200.0}}}, {"quantity": "the rigid work of separation, in J/m²", "methods_and_checks": ["The work of separation is the energy to part the crystal at a cut, per unit area, and so is the sum of the two new faces' energies. The rigid one moves the two sides apart with no atom relaxed, and the traction is its slope with the opening. PBEsol relaxed a member in VASP 6.6.1 (a patched build), and any other functional is a single point on its structures, strained to its own lattice but for HSE06 and r²SCAN+rVV10. The main method missed its check against published measurements, most of them taken from abstracts or at second hand: Griffith's toughness was off by 64% (1.3 MPa√m) at the median of 12 measured planes of metallic crystals, and too low in 9, as plastic flow adds to the real one, and the order was right in 60% of the pairs whose measurements differ by over 30%. The plane of lowest toughness was one that is seen to cleave most readily in 36 of 47 crystals."], "members": [{"member": "(1 1 0)", "PBEsol": 5.89, "r2SCAN": 5.09, "RPBE": 4.41, "r2SCAN+rVV10": 5.72}, {"member": "(1 0 0)", "PBEsol": 6.21, "r2SCAN": 4.79, "RPBE": 4.42, "r2SCAN+rVV10": 5.42}], "agreement": {"margin": 0.03, "all methods": {"on_each_member's_sign": {"agree": 2, "disagree": 0}, "on_each_pair's_order": {"agree": 0, "disagree": 1}}, "r2SCAN against PBEsol": {"on_each_member's_sign": {"agree": 2, "disagree": 0}, "on_each_pair's_order": {"agree": 0, "disagree": 1}, "mean_difference": -1.11, "mean_absolute_difference_as_percent_of_the_mean_size": 18.3, "mean_absolute_difference_in_changes_between_members_as_percent_of_their_mean_size": 193.7}, "RPBE against PBEsol": {"on_each_member's_sign": {"agree": 2, "disagree": 0}, "on_each_pair's_order": {"agree": 0, "disagree": 0, "too_close_to_tell": 1}, "mean_difference": -1.63, "mean_absolute_difference_as_percent_of_the_mean_size": 27.0, "mean_absolute_difference_in_changes_between_members_as_percent_of_their_mean_size": 96.9}, "r2SCAN+rVV10 against PBEsol": {"on_each_member's_sign": {"agree": 2, "disagree": 0}, "on_each_pair's_order": {"agree": 0, "disagree": 1}, "mean_difference": -0.48, "mean_absolute_difference_as_percent_of_the_mean_size": 7.9, "mean_absolute_difference_in_changes_between_members_as_percent_of_their_mean_size": 193.7}}}, {"quantity": "the peak of the rigid traction, in GPa", "methods_and_checks": ["The work of separation is the energy to part the crystal at a cut, per unit area, and so is the sum of the two new faces' energies. The rigid one moves the two sides apart with no atom relaxed, and the traction is its slope with the opening. PBEsol relaxed a member in VASP 6.6.1 (a patched build), and any other functional is a single point on its structures, strained to its own lattice but for HSE06 and r²SCAN+rVV10. The main method missed its check against published measurements, most of them taken from abstracts or at second hand: Griffith's toughness was off by 64% (1.3 MPa√m) at the median of 12 measured planes of metallic crystals, and too low in 9, as plastic flow adds to the real one, and the order was right in 60% of the pairs whose measurements differ by over 30%. The plane of lowest toughness was one that is seen to cleave most readily in 36 of 47 crystals."], "members": [{"member": "(1 1 0)", "PBEsol": 40.1, "r2SCAN": 32.9, "RPBE": 30.0, "r2SCAN+rVV10": 34.8}, {"member": "(1 0 0)", "PBEsol": 41.1, "r2SCAN": 32.8, "RPBE": 30.3, "r2SCAN+rVV10": 34.5}], "agreement": {"margin": 0.3, "all methods": {"on_each_member's_sign": {"agree": 2, "disagree": 0}, "on_each_pair's_order": {"agree": 0, "disagree": 0, "too_close_to_tell": 1}}, "r2SCAN against PBEsol": {"on_each_member's_sign": {"agree": 2, "disagree": 0}, "on_each_pair's_order": {"agree": 0, "disagree": 0, "too_close_to_tell": 1}, "mean_difference": -7.75, "mean_absolute_difference_as_percent_of_the_mean_size": 19.1, "mean_absolute_difference_in_changes_between_members_as_percent_of_their_mean_size": 110.0}, "RPBE against PBEsol": {"on_each_member's_sign": {"agree": 2, "disagree": 0}, "on_each_pair's_order": {"agree": 0, "disagree": 0, "too_close_to_tell": 1}, "mean_difference": -10.5, "mean_absolute_difference_as_percent_of_the_mean_size": 25.7, "mean_absolute_difference_in_changes_between_members_as_percent_of_their_mean_size": 70.0}, "r2SCAN+rVV10 against PBEsol": {"on_each_member's_sign": {"agree": 2, "disagree": 0}, "on_each_pair's_order": {"agree": 0, "disagree": 0, "too_close_to_tell": 1}, "mean_difference": -5.95, "mean_absolute_difference_as_percent_of_the_mean_size": 14.7, "mean_absolute_difference_in_changes_between_members_as_percent_of_their_mean_size": 130.0}}}, {"quantity": "Griffith's toughness at its least, in MPa√m", "methods_and_checks": ["The work of separation is the energy to part the crystal at a cut, per unit area, and so is the sum of the two new faces' energies. The rigid one moves the two sides apart with no atom relaxed, and the traction is its slope with the opening. PBEsol relaxed a member in VASP 6.6.1 (a patched build), and any other functional is a single point on its structures, strained to its own lattice but for HSE06 and r²SCAN+rVV10. The main method missed its check against published measurements, most of them taken from abstracts or at second hand: Griffith's toughness was off by 64% (1.3 MPa√m) at the median of 12 measured planes of metallic crystals, and too low in 9, as plastic flow adds to the real one, and the order was right in 60% of the pairs whose measurements differ by over 30%. The plane of lowest toughness was one that is seen to cleave most readily in 36 of 47 crystals."], "members": [{"member": "(1 1 0)", "PBEsol": 1.3}, {"member": "(1 0 0)", "PBEsol": 1.33}]}]}